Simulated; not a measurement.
{"material": "amorphous Si₇₃Al₂₇ oxynitride with 73% N", "nominal_atomic_percent": {"Al": 11.41, "N": 42.15, "O": 15.59, "Si": 30.85}, "how_its_cells_were_made": "The learned potential PET-MAD-S 1.6 cooled 6 melts of about 98 atoms (starting temperature 3900 to 4200 K) at 85 to 93 K/ps, with its pressure corrected to DFT's, to 45% of their starting temperature, and then to 300 K in a few ps. VASP, in r²SCAN+rVV10 without spin, then relaxed each glass's atoms and volume at 0 K. Springs kept the hot anions from pairing. So fast a quench leaves more disorder than a real glass has, and the composition may really crystallise or unmix.", "cells": 6, "density": {"method": "The volume that VASP's r²SCAN+rVV10 gave after the learned potential's quench.", "known_error": "It was 4% from the measured density (root mean square) in 45 oxide glasses and dense films.", "g_per_cm3": 3.03}, "thermal_conductivity": {"method": "Calculated by the harmonic theory of Allen and Feldman, in r²SCAN+rVV10 without spin, by our plane-wave PAW DFT code. That relaxed each cell's atoms again at its volume, to 0.003 eV/Å, and found its force constants by perturbation theory, at 500 eV and Γ. They were interpolated to 4×4×4 wavevectors, with the long-ranged forces of the Born charges. A mode's diffusivity sums its couplings to the others by the heat flux, and we gave that sum's delta function a Gaussian's standard deviation of 1.7 to 1.8 meV, which is four spacings of the lower half of the modes. The modes have Bose–Einstein statistics, and the structure is frozen at every temperature. Anharmonicity, the long free paths of sound waves, any electrons' heat and a film's interfaces are left out.", "known_error": "It usually reads low, and it failed its check on films. For about 55 bulk oxide glasses at room temperature, it gave a median 0.8 of the measured value, and 0.65 to 1.1 for eight in ten. About a quarter of those were measured as diffusivities, which we multiplied by our own heat capacities. For 19 oxide and nitride films the median was 0.8 too, but that range was 0.5 to 1.6, and it predicted the changes between one laboratory's films no better than assuming none. In–Zn and In–Ga–Zn oxides read 0.45 to 0.75, and no oxide of Hf or Zr could be checked. Other temperatures are nearly unchecked, and the cold values can be much lower still, as Si₃N₄'s was at 100 K.", "numerical_tests": "In tests on three to fourteen oxide cells each, other k-points, a higher cutoff or HSE06 moved the value at 300 K by under 2%. Twice the atoms moved Al₂O₃'s by 2%, and SiO₂'s by −1 ± 8%. VASP's force constants, with our own sum, agreed within 3% in two cells.", "cautions": ["Some of these results are doubtful; see the notes after them."], "at_300_k_w_per_m_k": 1.39, "its_standard_error_over_the_cells": 0.02, "by_cell_at_300_k_w_per_m_k": {"1": 1.37, "2": 1.43, "3": 1.32, "4": 1.41, "5": 1.36, "6": 1.44}, "thermal_diffusivity_at_300_k_mm2_per_s": 0.643, "by_temperature_w_per_m_k": {"100 K": 0.504, "150 K": 0.822, "200 K": 1.07, "250 K": 1.25, "300 K": 1.39, "400 K": 1.57, "500 K": 1.68, "600 K": 1.75}, "notes_on_the_results": {"cautions": ["In every cell, halving or doubling the Gaussian changes the value at 100 K by 12 to 18%."]}}, "minimum_thermal_conductivity": {"method": "Cahill and Pohl's formula, for comparison, with the speeds of sound from Voigt's averages of VASP's r²SCAN+rVV10 elastic constants. For those a learned potential proposed how the ions follow a strain.", "known_error": "For about 75 oxides and nitrides, the value at 300 K was a median 1.0 times the measured one, and 0.7 to 1.6 for eight in ten. Such cells' Young's moduli average about a fifth under the measured ones, so the speeds are probably a tenth low.", "longitudinal_and_transverse_speeds_km_per_s": [9.24, 5.33], "at_300_k_w_per_m_k": 1.5, "at_high_temperature_w_per_m_k": 2.2}, "thermodynamics": {"method": "Our harmonic sums over the same r²SCAN+rVV10 modes of our DFT code, at constant volume.", "known_error": "They weren't checked against measurements. They leave out anharmonicity, expansion, the glass transition and the configurational entropy.", "heat_capacity_j_per_g_k": {"100 K": 0.18, "150 K": 0.337, "200 K": 0.482, "250 K": 0.607, "300 K": 0.712, "400 K": 0.868, "500 K": 0.97, "600 K": 1.04}, "vibrational_entropy_at_300_k_j_per_k_and_mole_of_atoms": 11.0, "zero_point_energy_mev_per_atom": 106.0}, "vibrations": {"method": "Our sums over the same harmonic r²SCAN+rVV10 modes and Allen–Feldman diffusivities of our DFT code, with the cells pooled. A participation ratio is 1 where all atoms share a mode's energy equally.", "known_error": "They weren't checked against measurements. In four cells of various glasses, VASP's wavenumbers agreed within about 5 cm⁻¹ (root mean square). So small a cell describes the lowest band poorly, and overstates a localised mode's participation ratio.", "columns": ["per cent of the modes", "their mean diffusivity in mm²/s", "per cent of the conductivity at 300 K", "their mean participation ratio at Γ", "per cent of the infrared intensity at Γ, by the Born charges of every cell"], "by_wavenumber_per_cm": {"0 to 100": [1.1, 2.34, 7.1, 0.23, 0.1], "100 to 200": [7.9, 0.945, 19.3, 0.44, 0.8], "200 to 300": [12.7, 0.769, 23.4, 0.47, 2.1], "300 to 400": [13.8, 0.699, 20.8, 0.48, 4.2], "400 to 500": [11.9, 0.564, 12.6, 0.48, 8.0], "500 to 600": [9.3, 0.498, 7.3, 0.44, 7.0], "600 to 700": [9.2, 0.372, 4.4, 0.38, 8.7], "700 to 800": [8.2, 0.207, 1.7, 0.24, 16.0], "800 to 900": [8.2, 0.217, 1.4, 0.23, 20.8], "900 to 1000": [7.6, 0.236, 1.1, 0.21, 17.0], "1000 to 1100": [6.4, 0.252, 0.7, 0.16, 11.1], "1100 to 1200": [3.3, 0.211, 0.2, 0.09, 3.5], "1200 to 1300": [0.4, 0.123, 0.0, 0.02, 0.8]}}, "dielectric_response": {"method": "Perturbation theory in r²SCAN+rVV10 by our DFT code, on a shifted 2×2×2 mesh, with the ions' part from the harmonic modes at Γ. One soft mode can dominate that part in a cell, so these are medians over every cell.", "known_error": "These weren't themselves checked against measurements. In 356 oxide cells both constants were a median 2% above those of a method in VASP, whose static constant erred by about 25% against measured oxides. That one was 1.6 to 1.8 times too high for five of nine films with much La or Zr, and only 0.4 to 0.6 of the four highest measured constants, those of Nb₂O₅, SrTa₂O₆, LaLuO₃ and a bismuth borate.", "electronic_dielectric_constant": 3.75, "static_dielectric_constant": 8.83, "mean_born_charges_e": {"Al": 2.82, "N": -2.38, "O": -2.03, "Si": 3.25}}, "run_times": ["r²SCAN+rVV10 relaxation, perturbation theory with a field and Allen–Feldman sums in our DFT code, 6 runs (97 to 102 atoms): 316 to 441 s each on 16 vCPUs (AMD EPYC)."]}